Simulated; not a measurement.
{"film": "amorphous In–Zn oxide (In:Zn = 5:1)", "defect": "one N in place of an O", "series": "N atoms in place of O in amorphous In–Zn oxide (In:Zn = 5:1), from site to site", "method": "Plane-wave PAW DFT in our DFT code, at the one k-point (¼, ¼, ¼) and at the film's own fixed lattice. r²SCAN found the structures, with the middle of a smooth cutoff at 330 eV in the searches and then at 540 eV. HSE06, DD-PBE0 and HISS are single points at those structures, at 510 eV. DD-PBE0 has 1/ε∞ = 0.244 of exact exchange, by the film's calculated ε∞, and HISS is a double range-separated hybrid. An even number of electrons was relaxed without spin, and then tested for a lower magnetic state in r²SCAN, but not in the hybrids. \"HSE06, relaxed\" is no single point, but has each structure converged again in HSE06. At each charge DFT relaxed starting structures about the site. Where a first round of those gave a form of the wanted sort, with an even number of electrons, a learned potential proposed more. The lowest form of that sort was taken, which needn't be the lowest in the cell. Where hops were searched, it then settled, step by step, into any lower minimum that it reaches with its charge kept, either over less than 0.2 eV or, if that minimum is no hop away, by a way no higher than its lowest hop. The film wasn't annealed about it. At −1 it's the ion N³⁻ at the chosen O's site, or within 2.5 Å of it. At 0 that N has one hole, and at +1 it's bonded to a neighbouring O, wherever the two then lie. A lone N with two holes, or one that is bonded to several O, wasn't searched. A single hole counts as trapped if two atoms have at least 0.45 of its spin in r²SCAN, by Hirshfeld's moments. r²SCAN tends to spread a hole, and to distort the film too little about it. It may find none where a hybrid would, and the hybrids' single points may bind one too weakly. That, or a missed form, would make the correlation energy U too low. A formation energy has the Fermi level at the same method's conduction edge, counts N from ½N₂ and O from ½O₂ at rest, and has Kumagai and Oba's correction for a charge's images. A level (q/q′) is the Fermi level at which those charges' lowest forms tie. Unless they say otherwise, levels are counted from the same method's conduction edge in the perfect cell, with its atoms at rest, so a positive one is in the band. The valence edge is that cell's highest filled level, and a level under it means that the holes would rather be in the band. Two charges' forms may lie at different places, and what is calculated from both then includes the energy of that move. The edges are from a 2×2×2 mesh through Γ. Electrons that spread over more than a quarter of the atoms are the band's, and give no value. Atoms' charges and spins, lengths and harmonic wavenumbers are r²SCAN's, the last with all but the defect's own atoms held. A free energy adds the ideal gases, those atoms' modes and an O₂'s spin states, less the chosen O's three modes for each O of the film that those atoms include or replace, and no other change in the film's vibrations or edges. To see whether the glass itself had relaxed, each of r²SCAN's forms was undone and relaxed, which can miss a gain. A form one hop away wasn't, and may include one. It's the end of a hop that was recorded, and others may end lower. In, Ga and Zn count as bonded to O, F or N within 2.65, 2.35 and 2.5 Å, and to Cl within 0.35 more. Two anions are bonded within 2.1 Å, or 2.3 with Cl. A metal's count of O leaves out an added O₂. Its bond to O is broken or made if it passes that length by 0.15 Å on both sides. Coordinates are in Å from the middle of the defect's anions, or from the O that has most of a lone hole, as are a form's distances to the chosen site and to other forms. The film's change leaves out any atom that is added or taken out, with its bonds.", "film's_making": "The film is modelled by 7 cubic, periodic and stoichiometric cells of 174 atoms, with no surface and no hydrogen of their own. A learned potential cooled each from a melt, at 30 K/ps from 1,900 to 700 K, at no pressure. Most compositions were cooled more slowly, but those like this one then tend to crystallise. 1 more of this film's cells was dropped for beginning to crystallise. r²SCAN relaxed the cells to zero pressure, though a cube keeps a shear stress of about 1 GPa, and aged them: it put a vacancy (neutral, and +2) or a proton at each O, or a hydride beside each metal atom, relaxed, undid that and relaxed again, and kept any form that was over 0.04 eV lower with no O–O or metal–metal bond. A wider search can still find lower ones. A sputtered or ALD film isn't made so, and its structure may differ.", "known_errors": "At 30 sites of ten such defects in three compositions, r²SCAN's search was repeated with up to twice the starts and other random shakes. Of their 55 forms, 51 kept their energy within 0.05 eV. The other four differed by 0.3 to 0.5 eV (20 to 35% of r²SCAN's mean gap), two each way, so a search can miss a lower form. In cells four times as large, relaxed again in r²SCAN at the lower cutoff and with no new search, 55 formation energies moved by 0.13 eV, and 39 levels by 0.12 (root mean squares; both about 9% of that gap). Those of charged added O, of two holes and of two trapped electrons moved by up to 0.5. At the same structures, 16 r²SCAN levels differed in VASP by 0.04 eV, and 47 formation energies by 0.08 (root mean squares; 3 and 6% of that gap). From each method's conduction edge, 27 two-electron levels of added O, and of N, F or Cl in an O's place, lay on average 0.60 eV higher in r²SCAN than in the RPA with G₀W₀'s edge, and 0.42 higher in HSE06 (20 and 14% of G₀W₀'s gap). DD-PBE0's and HISS's differed from the RPA's by 2 and 4% of it (root mean squares).", "lab_check": "No energy or level of this defect in an amorphous film was compared with a measurement, so those and their trends with composition are unchecked. In crystals, the enthalpies of making Zn₃N₂, GaN and InN from their metals' oxides and N₂, with O₂ given off, were compared with measured ones, at 298 K and with r²SCAN's harmonic modes. HSE06's were 8% too low (0.39 eV for each N; a root mean square), which misses our bar of 0.2 eV, DD-PBE0's 8%, r²SCAN's 6% and HISS's 3%. HSE06's changes between metals were off by 22% of the measured changes, within our bar of 50%. In crystalline ZnO, the (0/−1) level's depth under the conduction edge was compared with a measured optical threshold. HSE06's was 45% too shallow (0.95 eV), which misses our bar of 0.3 eV, r²SCAN's 72%, DD-PBE0's 30% and HISS's 27%, though a threshold can overstate a level's depth. There HSE06 puts most of the neutral form's hole on N, as is observed. The level's change between oxides is unchecked. HSE06's gap of amorphous InGaZnO₄ is 21% under measured ones, and DD-PBE0's and HISS's are 8 to 9% over.", "cell": {"atoms": "In60 Zn12 O102", "side_Å": 13.24, "film's_density_g/cm³": 6.63}, "site": "cell 6, site 158 (InZn2), an O that was chosen at random, apart from its cell's others", "that_O_in_the_perfect_film": {"its_metals_(and_how_many_O_each_has)": "Zn at 1.87 Å (4 O), Zn at 1.91 Å (4 O), In at 2.03 Å (6 O)", "Bader_charge_e": -1.27, "electron's_potential_energy_over_the_mean_at_O_eV": 0.28, "atoms_within_3.5_Å_of_it_xyz": "O 0.00 0.00 0.00; Zn -1.59 0.00 -0.98; Zn 0.84 -1.62 0.56; In -0.25 1.30 1.54; O 1.22 1.82 -1.92; O 1.79 -2.01 -1.17; O -0.63 -2.73 1.07; In 2.09 -0.24 -2.14; O 0.06 3.06 0.40; O -0.61 -0.49 3.02; O -2.12 1.76 -1.51; O 1.93 1.67 1.85; O -2.03 -1.57 -1.96; O 3.23 0.59 -0.47; O 2.55 -1.63 1.54; O -2.43 1.79 1.72"}, "cell's_gap_eV": {"r²SCAN": 1.03, "HSE06": 2.03, "DD-PBE0": 2.66, "HISS": 2.93, "HSE06, relaxed": 2.12}, "calculated_static_permittivity_in_the_correction": 15.4, "charges": [{"charge": "+1", "starting_structures": "33", "it_is": "N bonded to an O", "bonds": ["O–N at 1.517 Å"], "its_anions": [{"atom": "O", "its_metals_(and_how_many_O_each_has)": "In at 2.22 Å (6 O), In at 2.45 Å (7 O)", "Bader_charge_e": -0.86}, {"atom": "N", "its_metals_(and_how_many_O_each_has)": "Zn at 1.91 Å (3 O), Zn at 1.97 Å (3 O), In at 2.11 Å (5 O)", "Bader_charge_e": -0.88}], "from_the_chosen_site_Å": 1.08, "film's_change": {"furthest_move": "O by 1.09 Å", "move_over_0.5_Å": "1 O and 1 In", "bonds_broken": "2 In–O"}, "atoms_within_3.5_Å_xyz": "O 0.35 0.43 -0.52; N -0.35 -0.43 0.52; Zn -2.07 -0.64 -0.29; Zn 0.40 -2.12 1.19; In -0.74 0.71 2.25; In 1.74 -1.04 -1.42; O -0.49 2.51 1.12; In 1.95 1.92 0.58; O 2.83 -0.03 0.25; O -2.72 1.08 -0.82; O 1.39 -2.75 -0.42; O 1.47 1.07 2.58; In -1.47 2.85 -0.67", "its_own_atoms'_wavenumbers_cm⁻¹": [764, 615, 589, 405, 297, 268], "highest_filled_Kohn–Sham_level,_where_it's_over_the_valence_edge_and_lies_at_the_defect,_from_the_conduction_edge_eV": {"r²SCAN": -0.54, "HSE06": -1.48, "DD-PBE0": -2.12, "HISS": -2.34, "HSE06, relaxed": -1.42}, "formation_energy_eV": {"r²SCAN": 4.6, "HSE06": 4.68, "DD-PBE0": 4.97, "HISS": 5.35, "HSE06, relaxed": 4.7}, "of_which_the_images'_correction_in_r²SCAN_eV": 0.09, "to_add_for_a_free_energy_eV": {"against": "1 bar of N₂ and 0.2 bar of O₂"}}, {"charge": "0", "starting_structures": "8, of which 1 shared their charge with a band, or had no bond to hold it", "its_anions": [{"atom": "N", "its_metals_(and_how_many_O_each_has)": "Zn at 1.88 Å (3 O), Zn at 1.91 Å (3 O), In at 2.07 Å (5 O)", "Bader_charge_e": -1.12, "spin": 0.75}], "atoms_with_at_least_0.1_of_the_hole's_spin": [{"atom": "N", "its_metals_(and_how_many_O_each_has)": "Zn at 1.88 Å (3 O), Zn at 1.91 Å (3 O), In at 2.07 Å (5 O)", "Bader_charge_e": -1.12, "spin": 0.75, "is_the_defect's_own_atom": true}], "from_the_chosen_site_Å": 0.12, "film's_change": {"furthest_move": "O by 0.08 Å"}, "atoms_within_3.5_Å_xyz": "N 0.00 0.00 0.00; Zn -1.54 0.10 -1.06; Zn 0.99 -1.55 0.49; In -0.18 1.40 1.51; O -0.51 -2.64 1.02; O 1.28 1.86 -1.92; O 1.94 -1.96 -1.23; O -0.54 -0.42 3.02; In 2.21 -0.19 -2.20; O 0.12 3.16 0.37; O -2.07 1.86 -1.57; O -1.99 -1.50 -2.03; O 2.03 1.77 1.81; O 3.32 0.66 -0.51; O 2.68 -1.57 1.50; O -2.38 1.89 1.69", "formation_energy_eV": {"r²SCAN": 4.44, "HSE06": 4.54, "DD-PBE0": 4.54, "HISS": 4.63, "HSE06, relaxed": 4.53}}, {"charge": "−1", "starting_structures": "25", "it_is": "a nitride ion", "its_anions": [{"atom": "N", "its_metals_(and_how_many_O_each_has)": "Zn at 1.88 Å (3 O), Zn at 1.91 Å (3 O), In at 2.08 Å (5 O), In at 2.25 Å (5 O)", "Bader_charge_e": -1.5}], "from_the_chosen_site_Å": 0.22, "film's_change": {"furthest_move": "In by 0.57 Å", "move_over_0.5_Å": "1 In and 1 O", "bonds_broken": "2 In–O", "bonds_made": "1 In–O"}, "atoms_within_3.5_Å_xyz": "N 0.00 0.00 0.00; Zn -1.72 0.01 -0.78; Zn 0.74 -1.59 0.77; In -0.34 1.31 1.58; In 1.51 -0.05 -1.66; O 1.07 2.10 -1.63; O 1.81 -2.01 -0.99; O -0.70 -2.74 1.27; O -2.26 1.79 -1.35; O 3.11 0.66 -0.32; O 1.84 1.81 1.95; O -2.21 -1.55 -1.81; O -0.69 -0.49 3.21; O -0.56 3.23 0.76; O 2.47 -1.61 1.76", "its_own_atoms'_wavenumbers_cm⁻¹": [664, 577, 457], "highest_filled_Kohn–Sham_level,_where_it's_over_the_valence_edge_and_lies_at_the_defect,_from_the_conduction_edge_eV": {"r²SCAN": 0.05, "HSE06": -0.78, "DD-PBE0": -1.41, "HISS": -1.51, "HSE06, relaxed": -0.96}, "formation_energy_eV": {"r²SCAN": 4.75, "HSE06": 4.59, "DD-PBE0": 4.32, "HISS": 4.38, "HSE06, relaxed": 4.51}, "of_which_the_images'_correction_in_r²SCAN_eV": 0.11, "to_add_for_a_free_energy_eV": {"against": "1 bar of N₂ and 0.2 bar of O₂", "100 °C": -0.05}}], "between_the_charges'_forms_in_r²SCAN_Å": {"+1 and 0": 1.2, "+1 and −1": 1.0, "0 and −1": 0.3}, "levels_from_the_conduction_edge_eV": {"(+1/−1)": {"r²SCAN": 0.08, "HSE06": -0.05, "DD-PBE0": -0.32, "HISS": -0.48, "HSE06, relaxed": -0.09}, "(+1/0)": {"r²SCAN": -0.17, "HSE06": -0.14, "DD-PBE0": -0.42, "HISS": -0.72, "HSE06, relaxed": -0.17}, "(0/−1)": {"r²SCAN": 0.32, "HSE06": 0.05, "DD-PBE0": -0.23, "HISS": -0.24, "HSE06, relaxed": -0.02}}, "those_levels_over_the_valence_edge_eV": {"(+1/−1)": {"r²SCAN": 1.1, "HSE06": 1.98, "DD-PBE0": 2.33, "HISS": 2.45, "HSE06, relaxed": 2.03}, "(+1/0)": {"r²SCAN": 0.86, "HSE06": 1.89, "DD-PBE0": 2.23, "HISS": 2.21, "HSE06, relaxed": 1.95}, "(0/−1)": {"r²SCAN": 1.34, "HSE06": 2.08, "DD-PBE0": 2.43, "HISS": 2.69, "HSE06, relaxed": 2.1}}, "correlation_energy_U,_the_second_electron's_level_less_the_first's_eV": {"r²SCAN": 0.48, "HSE06": 0.19, "DD-PBE0": 0.2, "HISS": 0.48, "HSE06, relaxed": 0.15}, "stablest_of_these_charges_at_the_conduction_edge,_before_any_hop": {"r²SCAN": "0", "HSE06": "0", "DD-PBE0": "−1", "HISS": "−1", "HSE06, relaxed": "−1"}, "those_methods_agree_on_it": false, "formation_energy_of_this_site's_bare_vacancy,_before_any_settling_elsewhere,_by_charge_eV": {"+2": {"r²SCAN": 2.32, "HSE06": 2.41, "DD-PBE0": 2.98, "HISS": 3.47, "HSE06, relaxed": 2.49}, "0": {"r²SCAN": 2.97, "HSE06": 2.8, "DD-PBE0": 2.8, "HISS": 3.24, "HSE06, relaxed": 2.8}}, "energy_of_filling_it_from_½N₂,_with_electrons_at_the_conduction_edge_eV": {"from charge 0 to −1": {"r²SCAN": 1.78, "HSE06": 1.79, "DD-PBE0": 1.52, "HISS": 1.15, "HSE06, relaxed": 1.71}, "from charge +2 to −1": {"r²SCAN": 2.43, "HSE06": 2.17, "DD-PBE0": 1.34, "HISS": 0.91, "HSE06, relaxed": 2.02}}, "notes": ["At charge −1, in r²SCAN, the highest filled level lies over the conduction edge or within 0.3 eV of it, so in a larger cell the band may take its electrons."], "note_on_the_runs": "A run of rough relaxations has up to four, with the time of all and the steps of the longest.", "run_times": ["rough r²SCAN relaxations of a search, in our DFT code, 27 runs (174 atoms): 68 to 2,198 s each on 4 vCPUs (AMD EPYC, Intel Xeon).", "relaxations with a learned potential, and not DFT, 2 runs (174 atoms): 6 to 8 s each on one shared H100.", "r²SCAN relaxation and single point, in our DFT code, 4 runs (174 atoms): 209 to 372 s each on 8 vCPUs (AMD EPYC, Intel Xeon).", "single points in HSE06, DD-PBE0, HISS, with the search for lower states, in our DFT code, 4 runs (174 atoms): 41 to 106 s each on one H100.", "HSE06 relaxation and single point, in our DFT code, 4 runs (174 atoms): 23 to 44 s each on one H100.", "r²SCAN force constants by finite differences, in our DFT code, 3 runs (174 atoms): 198 to 364 s each on 8 vCPUs (AMD EPYC, Intel Xeon).", "the molecule N₂ in each method, with its modes, in our DFT code (2 atoms): 167 s on 8 vCPUs (AMD EPYC).", "the molecule O₂ in each method, in our DFT code (2 atoms): 76 s on one H200.", "rough r²SCAN relaxations of a search, in our DFT code (174 atoms): 41 s on 8 vCPUs (AMD EPYC).", "single points in r²SCAN, HSE06, DD-PBE0, HISS, with the search for lower states, in our DFT code (174 atoms): 137 s on one H100.", "single points in HSE06, with the search for lower states, in our DFT code (174 atoms): 40 s on one H100."]}